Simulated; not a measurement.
{"material": "amorphous Si₇₂B₂₈ oxide", "family": "silicate glasses and oxynitrides", "design": {"base": "Si", "second": "B", "second_percent": 28, "third": null, "third_percent": 0, "fourth": null, "fourth_percent": 0, "nitrogen": 0}, "nominal_atomic_percent": {"B": 9.79, "O": 65.03, "Si": 25.17}, "method": "One cell of this glass, which learned potentials quenched from the melt and DFT then relaxed. One cell's values scatter about the glass's. Springs kept the hot anions from pairing. So fast a quench leaves more disorder than a real glass has, and the composition may really crystallise or unmix. VASP then calculated the cells in r²SCAN+rVV10 at one k-point, without spin. A cell counts as relaxed if no force is over 0.15 eV/Å. A learned potential proposes how the ions follow a strain or a field, and directions in which it slides are pinned. That can leave one cell's modulus a fifth too high. The moduli are Voigt's averages, an upper bound. Neighbours are counted within 1.32 times the cation's usual distance to its three nearest anions, and their means are over the cations. The mean bond length averages each kind of bond's median. The formation energy is from the elements' crystals and molecules, whose runs had their own cutoff and k-meshes, with no correction. The electrons' responses are plain r²SCAN's. The spectrum is of independent electrons on a finer mesh, with the empty bands raised by HSE06's shift. Tauc's line is fitted where α is 30,000 to 200,000 per cm, and no gap is given where it ends well below the cells' lowest transitions. The index is at 633 nm, from ε∞ in a finite field, with that spectrum's dispersion.", "check_against_measurements": {"summary": "Against measurements on dense films and bulk glasses of oxides and oxynitrides, this method's mean error, and its root-mean-square error in a change, were: density 1% low and 5% (45 cases); Young's modulus 18% low and 21% (29 cases); index 1% high and 3% (34 cases); dielectric constant κ 3% low and 37% (76 cases); Tauc gap 13% low and 23% (31 cases, and 1 with no value). Over amorphous materials of all sorts, they were 1% high and 2% for 50 bond lengths, and 1% high and 13% for 53 coordination numbers. No formation energy or thermal conductivity was compared.", "properties": {"density": {"bar": "met", "least_change_taken_as_resolved": "12%"}, "Young's modulus": {"bar": "missed, with an error in a change of 21% (23% among films), against a bar of 11% and 64% for predicting no change", "least_change_taken_as_resolved": "26%"}, "refractive index": {"bar": "missed, with an error in a change of 4.1% among films, against a bar of 3.5% and 19% for predicting no change", "least_change_taken_as_resolved": "7%"}, "dielectric constant κ": {"bar": "missed, with an error in a change of 37% (45% among films), against a bar of 15% and 90% for predicting no change", "least_change_taken_as_resolved": "57%"}, "Tauc gap": {"bar": "missed, with an error in a change of 23%, against a bar of 9% and 39% for predicting no change", "least_change_taken_as_resolved": "26%"}, "mean bond length": {"bar": "missed, with an error in a change of 2.7% among films, against a bar of 2% and 22% for predicting no change", "least_change_taken_as_resolved": "4%"}, "mean coordination number": {"bar": "missed, with an error in a change of 13% (15% among films), against a bar of 10% and 69% for predicting no change", "least_change_taken_as_resolved": "17%"}}}, "atoms_in_the_cell": {"B": 10, "O": 65, "Si": 25}, "density_g_per_cm3": 1.983, "youngs_modulus_gpa": 51.938, "mean_coordination": 3.714, "mean_bond_length_angstrom": 1.559, "formation_energy_ev_per_atom": -2.879, "bulk_modulus_gpa": 33.0, "shear_modulus_gpa": 20.982, "failures": [], "structure_from_the_learned_potential": {"cubic_cell_side_angstrom": 11.575, "positions_angstrom": {"B": [[11.348, 2.78, 7.854], [0.491, 5.903, 0.12], [9.778, 1.999, 0.491], [2.505, 9.675, 11.331], [0.026, 3.481, 0.281], [2.635, 10.989, 6.843], [0.072, 0.901, 9.352], [1.294, 6.747, 9.467], [8.158, 2.389, 10.221], [1.329, 3.277, 9.631]], "O": [[6.679, 8.054, 0.016], [7.13, 11.005, 8.096], [2.627, 3.189, 9.953], [2.496, 7.094, 8.934], [9.335, 7.476, 7.697], [9.36, 9.534, 4.143], [6.083, 10.688, 10.486], [4.707, 0.032, 3.573], [1.603, 9.067, 0.581], [10.917, 1.617, 8.439], [5.926, 9.631, 2.09], [10.867, 9.141, 1.968], [10.674, 10.096, 8.355], [8.274, 11.385, 5.799], [11.025, 0.147, 10.305], [1.431, 0.892, 9.205], [9.367, 2.425, 10.84], [1.417, 10.467, 7.111], [7.053, 3.435, 0.96], [5.694, 11.141, 5.93], [9.041, 1.102, 1.208], [7.527, 3.595, 10.001], [10.815, 9.176, 10.894], [3.794, 9.892, 0.168], [3.828, 0.512, 10.369], [3.407, 11.287, 7.94], [0.86, 3.47, 8.347], [5.24, 6.312, 4.834], [11.533, 7.024, 0.651], [6.752, 1.79, 6.865], [5.24, 0.346, 1.066], [7.519, 1.244, 9.894], [5.076, 3.167, 10.778], [4.516, 1.898, 5.58], [8.035, 2.553, 3.209], [10.823, 10.925, 5.809], [4.271, 6.55, 7.159], [11.479, 8.437, 6.548], [0.251, 4.728, 0.773], [2.114, 10.113, 10.083], [6.291, 4.575, 3.184], [4.57, 2.595, 8.181], [11.199, 5.839, 6.755], [8.83, 4.97, 7.515], [3.072, 11.228, 5.582], [0.121, 7.177, 8.929], [7.635, 6.648, 9.452], [6.846, 6.541, 6.974], [9.68, 4.834, 4.916], [9.674, 0.54, 3.73], [10.109, 7.077, 3.414], [8.783, 4.932, 2.437], [4.225, 5.007, 9.174], [6.013, 7.085, 2.373], [5.597, 4.236, 6.439], [1.281, 5.926, 10.571], [6.147, 5.544, 11.254], [5.077, 7.387, 9.613], [0.405, 3.086, 10.616], [8.308, 8.439, 2.004], [10.876, 2.597, 1.041], [8.689, 10.421, 10.113], [10.656, 3.237, 6.776], [7.251, 0.111, 2.844], [7.751, 6.486, 4.256]], "Si": [[7.366, 11.231, 9.668], [5.366, 2.66, 6.758], [11.473, 10.002, 6.946], [4.134, 3.439, 9.491], [5.5, 5.867, 6.365], [10.073, 4.707, 6.478], [9.659, 8.559, 2.89], [6.986, 0.174, 6.681], [7.539, 3.869, 2.433], [5.774, 11.207, 2.424], [2.692, 11.476, 9.389], [4.494, 0.315, 5.149], [0.031, 8.64, 0.614], [8.137, 6.397, 7.93], [4.768, 11.145, 11.308], [6.291, 6.136, 3.637], [9.15, 5.826, 3.756], [6.43, 3.969, 11.142], [6.394, 6.936, 10.464], [10.938, 7.249, 7.491], [3.998, 6.532, 8.749], [6.743, 8.322, 1.617], [8.526, 1.088, 2.741], [10.285, 10.326, 9.911], [9.518, 10.975, 4.867]]}}, "structure_relaxed_by_dft": {"cubic_cell_side_angstrom": 11.571, "positions_angstrom": {"B": [[11.335, 2.781, 7.853], [0.463, 5.883, 0.119], [9.765, 1.968, 0.482], [2.51, 9.678, 11.333], [0.009, 3.46, 0.296], [2.632, 10.993, 6.844], [0.07, 0.9, 9.357], [1.281, 6.724, 9.462], [8.151, 2.381, 10.205], [1.327, 3.279, 9.643]], "O": [[6.69, 8.063, 0.018], [7.135, 10.994, 8.086], [2.63, 3.196, 9.944], [2.499, 7.077, 8.965], [9.331, 7.483, 7.671], [9.366, 9.531, 4.155], [6.076, 10.679, 10.479], [4.698, 0.035, 3.569], [1.601, 9.072, 0.579], [10.916, 1.607, 8.431], [5.925, 9.636, 2.088], [10.865, 9.146, 1.969], [10.669, 10.088, 8.357], [8.271, 11.391, 5.784], [11.015, 0.146, 10.309], [1.432, 0.9, 9.224], [9.359, 2.412, 10.828], [1.413, 10.478, 7.126], [7.076, 3.431, 0.947], [5.689, 11.141, 5.925], [9.015, 1.073, 1.192], [7.524, 3.594, 9.983], [10.81, 9.168, 10.892], [3.799, 9.902, 0.181], [3.827, 0.525, 10.376], [3.408, 11.298, 7.94], [0.835, 3.482, 8.366], [5.233, 6.305, 4.828], [11.534, 7.025, 0.644], [6.755, 1.79, 6.862], [5.259, 0.359, 1.063], [7.502, 1.239, 9.887], [5.079, 3.169, 10.786], [4.512, 1.899, 5.585], [8.056, 2.555, 3.196], [10.82, 10.933, 5.817], [4.269, 6.545, 7.166], [11.483, 8.442, 6.538], [0.192, 4.719, 0.783], [2.13, 10.109, 10.076], [6.296, 4.571, 3.17], [4.578, 2.594, 8.186], [11.193, 5.838, 6.743], [8.832, 4.975, 7.515], [3.064, 11.228, 5.579], [0.123, 7.182, 8.91], [7.641, 6.664, 9.444], [6.843, 6.537, 6.966], [9.674, 4.827, 4.906], [9.685, 0.532, 3.716], [10.11, 7.079, 3.418], [8.784, 4.944, 2.422], [4.246, 5.009, 9.179], [6.015, 7.088, 2.372], [5.602, 4.236, 6.439], [1.23, 5.883, 10.55], [6.167, 5.548, 11.248], [5.079, 7.394, 9.618], [0.421, 3.063, 10.64], [8.307, 8.444, 2.014], [10.862, 2.556, 1.045], [8.681, 10.415, 10.111], [10.648, 3.234, 6.769], [7.243, 0.119, 2.868], [7.749, 6.479, 4.254]], "Si": [[7.358, 11.222, 9.659], [5.368, 2.661, 6.762], [11.472, 10.005, 6.948], [4.139, 3.44, 9.496], [5.495, 5.865, 6.362], [10.067, 4.703, 6.468], [9.662, 8.563, 2.896], [6.988, 0.174, 6.674], [7.55, 3.869, 2.42], [5.773, 11.211, 2.426], [2.694, 11.482, 9.391], [4.487, 0.318, 5.146], [0.033, 8.637, 0.617], [8.135, 6.404, 7.92], [4.771, 11.151, 11.308], [6.286, 6.131, 3.633], [9.151, 5.826, 3.75], [6.439, 3.97, 11.135], [6.403, 6.945, 10.463], [10.936, 7.252, 7.474], [4.003, 6.532, 8.756], [6.744, 8.326, 1.619], [8.527, 1.08, 2.736], [10.278, 10.32, 9.914], [9.522, 10.978, 4.867]]}}, "run_times": ["melt and quench on the learned potential PET-MAD-S 1.6, 6 runs (100 to 103 atoms): 3,117 to 4,830 s each on 4 vCPUs (AMD EPYC, Intel Xeon).", "r²SCAN+rVV10 relaxation in VASP, 6 runs (100 to 103 atoms): 241 to 648 s each on 16 vCPUs (AMD EPYC, Intel Xeon).", "r²SCAN response to a field in VASP, 4 runs (100 to 103 atoms): 569 to 1,687 s each on 16 vCPUs (AMD EPYC, Intel Xeon).", "r²SCAN response to a field in VASP (again, by damped steps, as the Born charges had missed their sum rule), 3 runs (100 to 103 atoms): 1,011 to 1,129 s each on 16 vCPUs (Intel Xeon).", "r²SCAN+rVV10 force constants in VASP, 4 runs (100 to 103 atoms): 409 to 739 s each on 16 vCPUs (AMD EPYC, Intel Xeon).", "r²SCAN+rVV10 elastic constants in VASP, 6 runs (100 to 103 atoms): 703 to 1,034 s each on 16 vCPUs (AMD EPYC, Intel Xeon).", "HSE06 levels in VASP, 4 runs (100 to 103 atoms): 112 to 147 s each on 16 vCPUs (AMD EPYC, Intel Xeon).", "r²SCAN optical spectrum in VASP, 4 runs (100 to 103 atoms): 348 to 717 s each on 16 vCPUs (AMD EPYC, Intel Xeon)."]}